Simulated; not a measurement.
{"formula": "Na2LiIrBr6", "space_group": "R3", "property": "band gap", "method": {"name": "HSE06, without phonons or spin–orbit coupling, but for the values that name the coupling", "program": "dft", "known_error": "In our tests on nine compounds of Pd, Pt or Ir without moments, none an oxide, fluoride or chloride, HSE06 missed the measured gap by 0.3 eV on average, either way."}, "notes": ["If this gap lies between the filled and the empty d levels of Ir, excitations within that shell can absorb light far below it.", "HSE06's band edges were sought on its k-mesh, at points where the ground state's bands lie at or near their edges, and where its own levels pointed to a narrower gap. So a place that symmetry doesn't fix is usually taken from those bands, and is only rough.", "The change that spin–orbit coupling makes to the gap is from HSE06 made self-consistent with it.", "Coordinates of k are in the reciprocal axes of the conventional cell."], "values": {"band_gap_eV": 3.42, "gap_type": "direct", "valence_top_at": "near k = (0.11, 0.33, 1.03)", "conduction_bottom_at": "near k = (0.11, 0.33, 1.03)", "least_direct_gap_eV": 3.42, "band_gap_with_spin_orbit_eV": 3.25, "least_direct_gap_with_spin_orbit_eV": 3.25}, "structure": {"cell": {"a": 6.771, "c": 20.161}, "sites": [["Na", "3a", 0, 0, 0], ["Na", "3a", 0, 0, 0.4956], ["Li", "3a", 0, 0, 0.1656], ["Ir", "3a", 0, 0, 0.8248], ["Br", "9b", 0.0028, 0.3032, 0.7525], ["Br", "9b", 0.0186, 0.7097, 0.8984]], "relaxed_in": "r²SCAN+rVV10", "starting_structure": "a calculated one from the Alexandria database"}, "ground_state": {"method": "r²SCAN+rVV10", "program": "dft", "energy_above_hull_meV_per_atom": 48, "band_gap_eV": 2.32, "band_gap_with_spin_orbit_eV": 2.13, "magnetic_order": "none"}, "notes_on_the_results": {"notes": ["The valence bands are as high at the zone-boundary point k = (0, 0.5, 1), to within 0.01 eV."]}, "run_times": {"this_property": ["HSE06 single point with band energies, 2 runs (10 atoms): 20 s (16 k-points, bands at 3 k-points) and 33 s (50 k-points, bands at 4 k-points) on 16 vCPUs (Intel Xeon).", "HSE06+SOC single point with band energies (10 atoms, 16 k-points, bands at 3 k-points): 2.0 min on 16 vCPUs (Intel Xeon).", "Together these used 47 vCPU-minutes."]}}